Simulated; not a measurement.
{"step": "Co(CO)2(NO)* → Co(CO)(NO)* + CO*", "face": "CoAl(110)", "about": "Part of a network of reactions for the thermal atomic layer deposition of CoAl on itself. The slab was cut from the crystal at rev-vdW-DF2's lattice (a = 2.839 Å), and is 6.2 Å thick, with its lowest 50% of atoms held and Al and Co outermost. It's the face that NiAl and RhAl have lowest in rev-vdW-DF2, and its surface energy is 5% above that of CoAl's own lowest, (210), at the middle of the film's range of chemical potentials. In rev-vdW-DF2's tests of this slab with Cl, CO and an adatom, a finer k-mesh than the energies' moved an energy of adsorption by up to 0.02 eV (0.8%), a wider cell (where the site was the same) by 0.006 eV (0.3%), and more held layers by 0.04 eV (1.9%), where the percentages are of those energies' mean size. The clean slab has no moment in rev-vdW-DF2, but r²SCAN+rVV10 has a magnetic state that is 41 meV an atom lower, which isn't used.", "method": "Plane-wave PAW DFT in our DFT code. rev-vdW-DF2 made the structures and vibrations, from starts that learned potentials proposed, and r²SCAN+rVV10, optB88-vdW and RPBE are single points on those structures. optB88-vdW is close kin to rev-vdW-DF2, so their agreement shows little, and RPBE has no dispersion, so it binds large fragments too weakly. A star marks what is adsorbed. Each fragment is alone in its cell on a clean face, where a film that grows is crowded and rough. Energies are electronic, with no zero-point energy unless they say so. The slab is Al32Co32, with its lowest 32 atoms held, in a cell of 0.91 nm² by 25 Å, with a dipole correction. Its k-mesh is 2×2 shifted for structures and 3×3 shifted for energies, which are extrapolated from a Gaussian smearing of 0.2 eV. Each energy had a search for lower electronic states. rev-vdW-DF2's also tested for a magnet, and the other methods have spin only where it found one. Wavenumbers are with the slab held still, so by the reduced mass the stretch of a bond to one of its atoms is too low, by up to about half where that atom is much the lighter. Reactants and products are each at their lowest found, and apart, from runs that aren't among those timed here. Atoms count as bonded within 1.22 times the sum of their covalent radii plus 0.1 Å, and hollows of different stacking aren't told apart.", "search": "The learned potential PET-MAD began 18 scans and 40 guesses with the bonds half made, and refined the lowest, which it also tried at 24 other places. Another learned potential climbed from 32 copies of the lowest tops. DFT tried 3 of the lowest paths, and a lower one may exist. Moves between sites and conformers are taken to be faster than the step. One calculator jumped between all these structures, which is the likely cause of any warning on its trajectory's energy.", "known_errors": ["Against 15 barriers of small molecules on Ru, Rh, Ir and NiAl, derived from measurements (three are those of functionals that match molecular beams, one of them RPBE), the mean absolute error was 0.41 eV (46% of the mean size) in rev-vdW-DF2, 0.50 (55%) in r²SCAN+rVV10, 0.35 (39%) in optB88-vdW and 0.16 (18%) in RPBE. On average rev-vdW-DF2 put the 7 from the gas 0.56 eV (77%) too low, the 5 splittings on the surface 0.29 eV (31%) too low and the 3 recombinations 0.28 eV (22%) too high. In rev-vdW-DF2, 29 differences between them of over 0.2 eV (0.87 on average) were 58% off, and 86% had the right sign. So rev-vdW-DF2 missed our pass mark (0.2 eV and 25%, with differences under 50% off and 85% right in sign). RPBE met it. Trends between faces are barely tested. No measured case had a halogen, a precursor or a large ligand, or was on Mo or a silicide.", "In all 26 whole reactions that were checked against tabulated enthalpies (of metal halides, carbonyls and RuO₄), all four methods put the way from the gaseous precursor to the film too far uphill, by a mean 1.6 to 1.9 eV a molecule (47% to 57% of the mean size). Their spread doesn't show this error, and how it's shared among the steps is unknown.", "A random 162 steps were searched again on PET-MAD alone, about three times as hard and from another seed. In rev-vdW-DF2 its top was over 0.1 eV lower (about 14% of a typical barrier) in 24, and that much higher in 11. Only 10 of the lower ones were converged saddles that lead to the products, and those were at most 0.5 eV lower.", "As a test of the program alone, VASP made r²SCAN+rVV10 single points on the same structures for 1099 steps of smaller fragments without spin. Its barriers differed from our DFT code's by a mean 0.004 eV (0.6% of their mean size), and by at most 0.03."], "outcome": "The top is a saddle that was converged on DFT's forces, with a negative curvature along its mode. DFT relaxations from its two sides gave the structures before and after it. Those could stop at 0.05 eV/Å, so either may be a shelf and no true minimum.", "reaction_energy_eV": {"rev-vdW-DF2": -0.41, "r²SCAN+rVV10": -0.52, "optB88-vdW": -0.35, "RPBE": -0.26, "range": "0.26 eV, 68% of their mean size (0.17 eV without RPBE)", "signs": "agree"}, "in_rev-vdW-DF2": {"apart": {"Co(CO)2(NO)*": "Co to 1 Al and 2 Co; C to 1 Co (×2)", "Co(CO)(NO)*": "Co to 2 Al and 2 Co; C to 2 Al and 2 Co; N to 1 Co", "CO*": "C to 1 Co"}, "along_the_path": {"before": {"eV_against_the_top_on_the_structures_mesh": -0.31, "parting_Co1–C4_Å": 1.97, "bonded": "Co to 1 Al and 2 Co; C to 1 Co (×2)"}, "top": {"eV_against_the_top_on_the_structures_mesh": 0.0, "parting_Co1–C4_Å": 2.88, "bonded": "Co to 2 Al and 1 Co; C to 1 Al and 2 Co; O to 1 Co; C to 1 Co"}, "after": {"eV_against_the_top_on_the_structures_mesh": -0.19, "parting_Co1–C4_Å": 3.66, "bonded": "Co to 2 Al and 1 Co; C to 1 Al and 2 Co; O to 1 Co; C to 1 Co"}}, "at_the_top": {"bonds_to_the_slab_Å": {"Co1–Co(s)": [2.3], "Co1–Al(s)": [2.41, 2.83], "C2–Co(s)": [1.87, 2.27], "C2–Al(s)": [2.51], "O3–Co(s)": [2.15], "C4–Co(s)": [1.74]}, "own_bonds_Å": {"Co1–C2": 1.85, "C2–O3": 1.23, "C4–O5": 1.16, "Co1–N6": 1.63, "N6–O7": 1.16}, "bader_charge_e": -1.23, "bader_charges_e": {"Co1": 0.17, "C2": 0.32, "O3": -1.1, "C4": 0.76, "O5": -1.12, "N6": 0.1, "O7": -0.36}, "work_function_eV": {"clean": 5.0, "with_it": 5.29}, "d_band_centre_of_the_bonded_atoms_when_clean_eV": -0.72, "moment_of_the_cell_μB": 0.25, "largest_move_of_a_slab_atom_Å": 0.24, "wavenumbers_cm-1": "44i 41 50 61 83 119 137 174 246 334 382 395 429 432 446 460 532 646 1533 1832 1933", "structure_Å": "Co1 0.00 0.00 1.81; C2 0.16 1.80 1.42; O3 0.55 2.85 1.95; C4 -2.41 -1.57 1.74; O5 -2.64 -1.75 2.87; N6 0.69 -0.49 3.20; O7 1.34 -0.78 4.12; Al(s) 1.98 0.85 -0.03; Al(s) 0.34 -1.44 -0.10; Co(s) -0.55 1.07 -0.15; Co(s) 1.08 3.22 -0.10; Co(s) -2.15 -1.36 0.04"}}, "doubts": ["Some of these results are doubtful; see the notes after them."], "notes_on_the_results": {"doubts": ["Co(CO)(NO)* has a ligand that touches its Co only by another atom than the usual C, which is 2.50 Å away.", "Co(CO)(NO)* has a moment, but r²SCAN+rVV10 would make the whole slab a magnet. So that method ran without spin, and its energy includes rev-vdW-DF2's change with spin, of -0.01 eV.", "The top has a moment, but r²SCAN+rVV10 would make the whole slab a magnet. So that method ran without spin, and its energy includes rev-vdW-DF2's change with spin, of -0.00 eV."]}, "run_times": ["a search for a fragment's poses with the learned potential PET-MAD (71 atoms): 730 s on 16 vCPUs (AMD EPYC).", "a search for a step's saddles with the learned potential PET-MAD (71 atoms): 907 s on 16 vCPUs (AMD EPYC).", "rev-vdW-DF2 search for a saddle and its ends in our DFT code, with the learned potential PET-MAD choosing the steps, 2 runs (71 atoms): 1,082 to 1,533 s each on 16 vCPUs (AMD EPYC).", "rev-vdW-DF2 relaxation of a slab in our DFT code (64 atoms): 17 s on 16 vCPUs (AMD EPYC).", "rev-vdW-DF2 single point on a slab in our DFT code, with a search for lower electronic states, 4 runs (64 to 71 atoms): 11 to 467 s each on 16 vCPUs (AMD EPYC, Intel Xeon).", "r²SCAN+rVV10 single point on a slab in our DFT code, with a search for lower electronic states, 2 runs (64 to 71 atoms): 66 to 86 s each on 16 vCPUs (AMD EPYC).", "optB88-vdW single point on a slab in our DFT code, with a search for lower electronic states, 2 runs (64 to 71 atoms): 23 to 839 s each on 16 vCPUs (AMD EPYC).", "RPBE single point on a slab in our DFT code, with a search for lower electronic states, 2 runs (64 to 71 atoms): 18 to 715 s each on 16 vCPUs (AMD EPYC).", "searches for saddles and their ends with a learned potential, and not DFT (71 atoms): 51 s on one shared H100.", "rev-vdW-DF2 force constants of an adsorbate by finite differences in our DFT code, 2 runs (71 atoms): 494 to 708 s each on 16 vCPUs (AMD EPYC)."]}